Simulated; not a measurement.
{"formula": "Mn2TaAl", "space_group": "P4/mmm", "property": "Bader charges", "method": {"name": "r²SCAN, with Bader's analysis of the density", "program": "our DFT code", "known_error": "In our tests on over 100 crystals, our DFT code's and VASP's mean charges of an element differed by 0.01 e in the median, and by about 0.3 e at most, in perchlorates, where our DFT code's match a calculation with all the electrons."}, "notes": ["A Bader charge is not an oxidation state: in a salt it's usually smaller, and in an alloy it also counts how the atoms share the space.", "Our own script averages the atoms' charges, and gives any maximum of the density on a bond between two like atoms of a non-metal or metalloid to those atoms.", "Electrons between the atoms, as in an electride, count as an atom's unless the density has a maximum there.", "The values leave out spin–orbit coupling.", "The remaining notes are on the crystal's structure and ground state.", "The magnetic orders were compared without spin–orbit coupling, which is strong on Ta, and can change which is lowest.", "r²SCAN can give a metal moments that are too large, or that the real one lacks, and can choose the wrong order."], "caution": "The crystal's structure or ground state is in some doubt; see the notes after the results.", "values": {"mean_charges_e": {"Mn": -0.5, "Ta": 0.42, "Al": 0.59}, "mean_basin_volumes_Å3": {"Mn": 14.9, "Ta": 16.4, "Al": 11.7}}, "structure": {"cell": {"a": 4.279, "c": 3.165}, "sites": [["Mn", "2e", 0, 0.5, 0.5], ["Ta", "1a", 0, 0, 0], ["Al", "1c", 0.5, 0.5, 0]], "relaxed_in": "r²SCAN", "starting_structure": "a calculated one from the Open Quantum Materials Database"}, "ground_state": {"method": "r²SCAN", "program": "our DFT code", "energy_above_hull_meV_per_atom": 60, "magnetic_order": "ferrimagnetic"}, "notes_on_the_results": {"notes": ["The remaining notes are on the crystal's structure and ground state.", "Another structure of this formula, one from the Materials Project in space group Fm-3m, lies 35 meV per atom below the crystal."]}, "run_times": {"this_property": ["Our DFT code, r²SCAN single point with Bader charges (4 atoms, 3,630 k-points, spin-polarised): 93 s on 4 vCPUs (Intel Xeon)."]}}